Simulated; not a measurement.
{"formula": "ScZr2Ag6", "space_group": "R-3m", "property": "plasma frequency and Fermi velocity", "method": {"name": "r²SCAN", "program": "The DFT code and BoltzTraP2 26.3.1", "known_error": "In our tests on 28 metals, its plasma frequencies missed the measured ones by 13% in the median and were mostly too high, most of all in the magnets Fe and FeSn, at 1.7 and 2.6 times the measured."}, "notes": ["BoltzTraP2 interpolated the bands from 1469 irreducible k-points. The sums over the Fermi surface are at 300 K, without spin–orbit coupling. The plasma frequency is Drude's, unscreened. All electrons are taken to have one mean free path λ, which isn't calculated. Correlations that make electrons heavier are left out.", "These are the figures of the magnetic order that is given, and can change much with that order."], "caution": "The crystal's structure or ground state is in some doubt; see the notes after the results.", "values": {"plasma_frequency_eV": 3.85, "rms_fermi_velocity_1e5_m_per_s": 3.75, "resistivity_times_mean_free_path_1e-16_ohm_m2": 14.2, "lowest_plasma_frequency_eV": 3.83, "highest_plasma_frequency_eV": 3.86, "resistivity_times_mean_free_path_along_best_axis_1e-16_ohm_m2": 13.6, "resistivity_times_mean_free_path_along_worst_axis_1e-16_ohm_m2": 15.4}, "structure": {"cell": {"a": 8.199, "c": 8.715}, "sites": [["Sc", "3a", 0, 0, 0], ["Zr", "6c", 0, 0, 0.3392], ["Ag", "18g", 0.3343, 0, 0.5]], "relaxed_in": "r²SCAN", "starting_structure": "a calculated one from the Alexandria database"}, "ground_state": {"method": "r²SCAN", "program": "dft", "energy_above_hull_meV_per_atom": 84, "magnetic_order": "antiferromagnetic", "kind_of_order_is_decided_in_this_method": false}, "notes_on_the_results": {"notes": ["The plasma frequency is 3.86 eV in the ab plane and 3.83 along c, with a root mean square of 3.85. On their own k-mesh, these sums have 0.76 states per eV and atom at the Fermi level.", "The resistivity times λ is 13.6 × 10⁻¹⁶ Ω m² in the ab plane and 15.4 along c, with a harmonic mean of 14.2.", "The remaining notes are on the crystal's structure and ground state.", "The magnetic order is undecided, since the lowest states are too close to rank with confidence. DFT often gives a metal weak moments that the real one lacks, so this one's may not be real."]}, "run_times": {"this_property": ["r²SCAN single point with band energies, 13 runs (18 atoms, 7×7×7 k-mesh, spin-polarised): from 82 s to 3.7 min (both of those: bands at 320 k-points) on 16 vCPUs, summing to 30 min.", "BoltzTraP2, band interpolation and Boltzmann transport, 5 runs (18 atoms, 16 bands): from 3 s (44 irreducible k-points) to 17 s (1,469 irreducible k-points) on 4 vCPUs (Intel Xeon), summing to 35 s.", "Together these used 8.0 vCPU-hours."]}}